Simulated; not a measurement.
{"series": "Br on the dangling bonds in a stack of SiO₂ on Si₃N₄", "what_changes": "the site", "about": "These values are gathered from the members' own records, and the series may have further members that aren't given here. A pair of members is compared in the methods that have both. The methods disagree on it if two put it in opposite orders, each by more than any stated margin, and it's otherwise too close to tell if one is within that margin. Signs are counted likewise. A percentage is null where the mean size is within the margin. Agreement between methods doesn't show that they're right.", "quantities": [{"quantity": "the binding energy against the free atoms or radicals, in eV, with the Fermi level at mid-gap in amorphous Si₃N₄", "methods_and_checks": ["Plane-wave PAW DFT, with waves that fade out about a cutoff of 510 eV and end at 561, the one k-point (¼, ¼, ¼) and 0.01 eV of Gaussian smearing. The meta-GGA r²SCAN and the screened hybrid HSE06 each relaxed all the atoms, at a fixed lattice. The learned potential PET-MAD proposed the forms. Each defect is in its lowest held charge, and a group such as OH is whole unless a note says otherwise. A layer's band edges are calculated apart, in the same functional on a k-mesh, and lined up by the potential at its inner atoms. They are the bulk material's, and lack a thin layer's confinement, though a monolayer's are those of the lone sheet. A crystal's have r²SCAN's shift from spin–orbit coupling, which nothing else has, and a glass's lie in the tails of its bands. Against 10 measured activation energies of H₂'s reaction with dangling bonds and of the H's loss, with zero-point terms, HSE06 was 0.35 eV off on average (16% of their size). That missed our marks, but beat predicting no change between like cases. The others' mean misses were: HISS 0.36 eV (17%), r²SCAN 0.39 eV (18%). At the Si and Ge of a channel, its barriers counted from H₂ in the gas were on average 0.33 eV too low (21%), and its energies to free an H atom 0.48 eV too high (18%). Some of the measured barriers count from H₂ dissolved in the oxide, which could move that first error by 0.1 eV (6%) either way. Those are all in Si, SiGe, SiC or SiO₂, and no other material's, passivant's or step's energy was checked. r²SCAN's anharmonic X–H stretches were on average 2.6% from 12 measured ones, some of them on free surfaces. That failed our check, as it did no better between like cases than predicting no change. Against 10 measured levels of dangling bonds at Si and SiC under SiO₂, HSE06 was 0.58 eV off on average (28% of the gap). That failed our check, as it did no better between like cases than predicting no change. On Si its +1/0 levels were on average 0.31 eV too low (28%), and its 0/−1 levels 0.13 eV too high (12%). On SiC those of a C adatom over a second-layer C, which may not be the measured centre, were 2.01 eV too high (62%). Against 46 measured levels of main-group defects in bulk crystals, placed in the middle of such stacks' channels, HSE06 gave a value for 43, and was 0.13 eV off on average (7% of the gap). That missed our marks, but beat predicting no change between like cases. Against 24 measured levels of transition metals placed likewise, HSE06 was 0.18 eV off on average (13% of the gap). That passed our check. Against 9 measured levels in insulators, which are less surely assigned, HSE06 gave a value for 7, and was 0.54 eV off on average (8% of the insulator's calculated gap), mostly too low. That missed our marks, but beat predicting no change between like cases. Against 36 measured valence offsets at insulators, HSE06 was 0.73 eV off on average (36% of their size), mostly too low. That missed our marks, but beat predicting no change between like cases. HSE06's isotropic hyperfine couplings were a median of 22% from 9 measured ones. That missed our marks, but beat predicting no change between like cases. For SiO₂ on Si₃N₄, the HSE06 barrier for holes from amorphous Si₃N₄ into amorphous SiO₂, as a mean over its interfaces, is 0.28 eV (11%) under one laboratory's measurement. At the nitride's K centre (a dangling bond on Si with three N behind it), HSE06 had the neutral's spin on that Si, as measured, at 6 of 6 sites, and the measured negative U at 2 of 6 sites (with no value at 1). The mean of its two levels was 1.22 eV too low (27% of the gap). This is no independent check. "], "members": [{"member": "a dangling bond on Si, backed by three N, at H91, 6.8 Å into the amorphous Si₃N₄ from interface 1, Si₃N₄ under SiO₂", "note": "At mid-gap HSE06 has the charge +1 when bare, and 0 with the passivant. The stack was built round an H atom at this site, so a larger passivant may have less room than one that was there as the insulator grew. In HSE06's charge +2 the passivant has left the defect's own atoms, and bonds to N65. Bare: In r²SCAN charge 0 lies 0.72 eV lower, by its relaxation alone, once the defect has moved to a site nearby, which isn't counted here. With the passivant: In HSE06's charge +2 every held start rebonded, so that the defect left the site at which it was made, or spread into the glass. A level to a charge that stayed includes that rearrangement, which needn't be undone when the carrier returns. With the passivant: In r²SCAN charge +2 is the lowest in part of the gap, by its relaxation alone, once the defect has moved to a site nearby, which isn't counted here. With the passivant: In HSE06's charge +2 the defect's rebonding has left Si163 short of a bond, about 3 Å away and 5.4 Å into the amorphous Si₃N₄ from interface 1, Si₃N₄ under SiO₂. A carrier on such an atom counts as staying at the defect, but the place given and the model of the images don't follow it there. ", "HSE06": 1.16, "HISS": 1.16, "r²SCAN": 1.63}, {"member": "a dangling bond on Si, backed by three N, at H95, 2.0 Å into the amorphous Si₃N₄ from interface 1, Si₃N₄ under SiO₂", "note": "The stack was built round an H atom at this site, so a larger passivant may have less room than one that was there as the insulator grew.", "HSE06": 3.58, "HISS": 3.67, "r²SCAN": 3.76}, {"member": "a dangling bond on Si, backed by two N and one O, at H93, 0.7 Å into the amorphous Si₃N₄ from interface 2, Si₃N₄ under SiO₂", "note": "The stack was built round an H atom at this site, so a larger passivant may have less room than one that was there as the insulator grew.", "HSE06": 3.16, "HISS": 3.21, "r²SCAN": 3.3}], "agreement": {"margin": 0.05, "all methods": {"on_each_member's_sign": {"agree": 3, "disagree": 0}, "on_each_pair's_order": {"agree": 3, "disagree": 0}}, "HISS against HSE06": {"on_each_member's_sign": {"agree": 3, "disagree": 0}, "on_each_pair's_order": {"agree": 3, "disagree": 0}, "mean_difference": 0.0467, "mean_absolute_difference_as_percent_of_the_mean_size": 1.8, "mean_absolute_difference_in_changes_between_members_as_percent_of_their_mean_size": 3.7}, "r²SCAN against HSE06": {"on_each_member's_sign": {"agree": 3, "disagree": 0}, "on_each_pair's_order": {"agree": 3, "disagree": 0}, "mean_difference": 0.263, "mean_absolute_difference_as_percent_of_the_mean_size": 10.0, "mean_absolute_difference_in_changes_between_members_as_percent_of_their_mean_size": 13.6}}}, {"quantity": "the energy that passivation takes up, in eV, with atoms exchanged with their elements and the Fermi level at mid-gap in amorphous Si₃N₄", "methods_and_checks": ["Plane-wave PAW DFT, with waves that fade out about a cutoff of 510 eV and end at 561, the one k-point (¼, ¼, ¼) and 0.01 eV of Gaussian smearing. The meta-GGA r²SCAN and the screened hybrid HSE06 each relaxed all the atoms, at a fixed lattice. The learned potential PET-MAD proposed the forms. Each defect is in its lowest held charge, and a group such as OH is whole unless a note says otherwise. A layer's band edges are calculated apart, in the same functional on a k-mesh, and lined up by the potential at its inner atoms. They are the bulk material's, and lack a thin layer's confinement, though a monolayer's are those of the lone sheet. A crystal's have r²SCAN's shift from spin–orbit coupling, which nothing else has, and a glass's lie in the tails of its bands. Against 10 measured activation energies of H₂'s reaction with dangling bonds and of the H's loss, with zero-point terms, HSE06 was 0.35 eV off on average (16% of their size). That missed our marks, but beat predicting no change between like cases. The others' mean misses were: HISS 0.36 eV (17%), r²SCAN 0.39 eV (18%). At the Si and Ge of a channel, its barriers counted from H₂ in the gas were on average 0.33 eV too low (21%), and its energies to free an H atom 0.48 eV too high (18%). Some of the measured barriers count from H₂ dissolved in the oxide, which could move that first error by 0.1 eV (6%) either way. Those are all in Si, SiGe, SiC or SiO₂, and no other material's, passivant's or step's energy was checked. r²SCAN's anharmonic X–H stretches were on average 2.6% from 12 measured ones, some of them on free surfaces. That failed our check, as it did no better between like cases than predicting no change. Against 10 measured levels of dangling bonds at Si and SiC under SiO₂, HSE06 was 0.58 eV off on average (28% of the gap). That failed our check, as it did no better between like cases than predicting no change. On Si its +1/0 levels were on average 0.31 eV too low (28%), and its 0/−1 levels 0.13 eV too high (12%). On SiC those of a C adatom over a second-layer C, which may not be the measured centre, were 2.01 eV too high (62%). Against 46 measured levels of main-group defects in bulk crystals, placed in the middle of such stacks' channels, HSE06 gave a value for 43, and was 0.13 eV off on average (7% of the gap). That missed our marks, but beat predicting no change between like cases. Against 24 measured levels of transition metals placed likewise, HSE06 was 0.18 eV off on average (13% of the gap). That passed our check. Against 9 measured levels in insulators, which are less surely assigned, HSE06 gave a value for 7, and was 0.54 eV off on average (8% of the insulator's calculated gap), mostly too low. That missed our marks, but beat predicting no change between like cases. Against 36 measured valence offsets at insulators, HSE06 was 0.73 eV off on average (36% of their size), mostly too low. That missed our marks, but beat predicting no change between like cases. HSE06's isotropic hyperfine couplings were a median of 22% from 9 measured ones. That missed our marks, but beat predicting no change between like cases. For SiO₂ on Si₃N₄, the HSE06 barrier for holes from amorphous Si₃N₄ into amorphous SiO₂, as a mean over its interfaces, is 0.28 eV (11%) under one laboratory's measurement. At the nitride's K centre (a dangling bond on Si with three N behind it), HSE06 had the neutral's spin on that Si, as measured, at 6 of 6 sites, and the measured negative U at 2 of 6 sites (with no value at 1). The mean of its two levels was 1.22 eV too low (27% of the gap). This is no independent check. "], "members": [{"member": "a dangling bond on Si, backed by three N, at H91, 6.8 Å into the amorphous Si₃N₄ from interface 1, Si₃N₄ under SiO₂", "note": "At mid-gap HSE06 has the charge +1 when bare, and 0 with the passivant. The stack was built round an H atom at this site, so a larger passivant may have less room than one that was there as the insulator grew. In HSE06's charge +2 the passivant has left the defect's own atoms, and bonds to N65. Bare: In r²SCAN charge 0 lies 0.72 eV lower, by its relaxation alone, once the defect has moved to a site nearby, which isn't counted here. With the passivant: In HSE06's charge +2 every held start rebonded, so that the defect left the site at which it was made, or spread into the glass. A level to a charge that stayed includes that rearrangement, which needn't be undone when the carrier returns. With the passivant: In r²SCAN charge +2 is the lowest in part of the gap, by its relaxation alone, once the defect has moved to a site nearby, which isn't counted here. With the passivant: In HSE06's charge +2 the defect's rebonding has left Si163 short of a bond, about 3 Å away and 5.4 Å into the amorphous Si₃N₄ from interface 1, Si₃N₄ under SiO₂. A carrier on such an atom counts as staying at the defect, but the place given and the model of the images don't follow it there. ", "HSE06": -0.03, "HISS": -0.09, "r²SCAN": -0.48}, {"member": "a dangling bond on Si, backed by three N, at H95, 2.0 Å into the amorphous Si₃N₄ from interface 1, Si₃N₄ under SiO₂", "note": "The stack was built round an H atom at this site, so a larger passivant may have less room than one that was there as the insulator grew.", "HSE06": -2.45, "HISS": -2.61, "r²SCAN": -2.62}, {"member": "a dangling bond on Si, backed by two N and one O, at H93, 0.7 Å into the amorphous Si₃N₄ from interface 2, Si₃N₄ under SiO₂", "note": "The stack was built round an H atom at this site, so a larger passivant may have less room than one that was there as the insulator grew.", "HSE06": -2.03, "HISS": -2.15, "r²SCAN": -2.15}], "agreement": {"margin": 0.05, "all methods": {"on_each_member's_sign": {"agree": 2, "disagree": 0, "too_close_to_tell": 1}, "on_each_pair's_order": {"agree": 3, "disagree": 0}}, "HISS against HSE06": {"on_each_member's_sign": {"agree": 2, "disagree": 0, "too_close_to_tell": 1}, "on_each_pair's_order": {"agree": 3, "disagree": 0}, "mean_difference": -0.113, "mean_absolute_difference_as_percent_of_the_mean_size": 7.5, "mean_absolute_difference_in_changes_between_members_as_percent_of_their_mean_size": 4.1}, "r²SCAN against HSE06": {"on_each_member's_sign": {"agree": 2, "disagree": 0, "too_close_to_tell": 1}, "on_each_pair's_order": {"agree": 3, "disagree": 0}, "mean_difference": -0.247, "mean_absolute_difference_as_percent_of_the_mean_size": 16.4, "mean_absolute_difference_in_changes_between_members_as_percent_of_their_mean_size": 13.6}}}]}